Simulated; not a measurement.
{"property": "adsorption energy", "adsorbate": "H", "adsorbate_name": "hydrogen atom", "adsorbate_formula": "H", "surface": "bare IrO₂(110)", "series": ["Adsorption of single atoms on bare IrO₂(110), changing the element", "Adsorption of H on the bare (110) faces of rutile oxides, changing the metal"], "definition": "The energy of the slab with one adsorbate, less those of the relaxed clean slab and the free adsorbate, so that a negative one means binding. It has no zero-point, thermal or spin–orbit term.", "method": "Plane-wave PAW DFT, with a dipole correction and Gaussian smearing of 0.2 eV, extrapolated to none. r²SCAN+rVV10 relaxed the slabs at a cutoff of 570 eV with a shifted 2×2 mesh, and their energies are single points with a Γ-centred 3×3 mesh. rev-vdW-DF2, vdW-DF2 and RPBE each relaxed the lowest structure and its references again, with no search of its own (so a looser form may be lower in it) and with the slab scaled to its own lattice, at 510 eV (570 for vdW-DF2). The free adsorbate is in a box, at Γ with 0.01 eV of smearing. The DFT code's cutoffs are the middle of a smooth edge, and its single points have its search for lower electronic states. The slab's runs have no spin, and that with the adsorbate was tested for a magnetic state.", "slab": "The slab was cut from the bulk crystal, with 3 trilayers. The lowest is held at the bulk's places. Its cell has 72 O and 36 Ir, and one adsorbate on one side, which is 0.83 per nm².", "search": "The learned potential PET-MAD with D3 and another learned potential proposed poses from 128 starts and 8 further moves. DFT took a few steps in 5 trials, and went on to relax 2. The search didn't look for reactions with the surface or for sites beneath it, which may lie lower. Starts were put in contact, so a barrier may lie between the gas and a structure here.", "known_errors": "Against 5 measured energies of small molecules on RuO₂, IrO₂ and TiN, r²SCAN+rVV10 failed our check. It missed them by 0.47 eV on average (41% of their mean), mostly binding too strongly. The other methods' errors in the energies were 31% in rev-vdW-DF2, 17% in vdW-DF2 and 36% in RPBE. Against the RPA on its own structures, on Cu, Ru, Mo and TiN, r²SCAN+rVV10 bound molecules more strongly by 0.42 eV on average (44%, in 38 cases), and atoms and radicals by 0.45 eV (12%, in 17). rev-vdW-DF2 did so by 21% and 13%. In 70 random cases, two searches that were at least as thorough as this one differed by over 0.05 eV in five (by up to 1.2 eV, or about 50%), and in a sixth only one of them found a minimum with the molecule whole. So a lower structure is missed in a few per cent or more. In 25 cases, 1.3 to 2 times the area moved the energy by 0.02 eV on average (1%), and 0.19 at most. On ten metallic faces two more held layers moved CO's and O's energies by 0.06 eV on average (2%), and by 0.13 at most.", "notes": ["This thin slab shears by about 0.2 Å across its rows, which a thick one may not."], "adsorption_energy_eV": {"r²SCAN+rVV10": -3.82, "rev-vdW-DF2": -3.71, "vdW-DF2": -3.69, "RPBE": -3.48}, "agreement": "The 4 functionals agree on the sign. They span 0.34 eV, or 9% of r²SCAN+rVV10's value.", "the_same_from_half_of_H2_eV": {"r²SCAN+rVV10": -1.48, "rev-vdW-DF2": -1.28, "vdW-DF2": -1.24, "RPBE": -1.19}, "in_r²SCAN+rVV10": {"geometry": {"about": "A bond here is a distance within 0.4 Å of the sum of two covalent radii, or 0.3 Å with H.", "binding": "It is bonded to 1 O of the surface.", "bonds_to_the_surface": {"adsorbate H to surface O (which had bonds to 2 Ir)": {"ang": [0.96], "bond_index_ICOBI": [0.79]}}, "height_of_its_lowest_H_over_the_outermost_O_ang": 0.82, "largest_move_in_the_slab_but_for_H_ang": {"O": 0.12}, "shortest_distance_to_its_periodic_images_ang": 11.4}, "parts_of_the_energy_eV": {"straining_the_slab": 0.26, "joining_the_two_in_those_shapes": -4.08}, "rVV10's_term_within_the_whole_eV": -0.03, "bader_charges_e": {"net_on_the_adsorbate's_atoms": 0.59, "at_its_closest_bonds_before_and_after": {"surface O (which had bonds to 2 Ir)": [-0.81, -1.06]}}, "work_function_clean_and_covered_eV": [6.08, 5.62], "moments_muB": {"free_adsorbate": 1.0, "clean_slab": 0.0, "slab_with_the_adsorbate": 0.0, "of_which_on_the_adsorbate_by_hirshfeld": 0.0}, "vibrations": {"about": "Harmonic and unscaled. The slab is fixed. Modes against the surface are rough, and those under 100 cm⁻¹ aren't listed.", "adsorbed_per_cm": [3655, 914, 478], "change_of_zero_point_energy_on_adsorption_eV": 0.31}, "other_relaxed_structures": [{"binding": "It is bonded to 1 Ir of the surface.", "closest_bonds": ["adsorbate H to surface Ir (which had 5 O among its neighbours), 1.57 Å"], "energy_from_the_same_zero_eV": -3.21}], "structure": {"about": "In Å, from the slab's nearest atom, with z along the outward normal.", "cell_ang": [[11.395, 0.0, 0.0], [-4.374, 10.522, 0.0], [0.0, 0.0, 26.0]], "adsorbate": ["H -0.35 -0.52 0.73"], "nearest_atoms_of_the_slab": ["O 0.00 0.00 0.00", "Ir 1.30 -0.99 -1.28", "Ir -1.41 0.82 -1.28", "O 0.18 -2.59 -1.19", "O -2.46 -0.83 -1.19", "O -0.05 -0.07 -2.47", "O 2.60 -1.83 -0.11", "O -2.69 1.70 -0.10", "Ir -1.81 -2.72 -1.36", "O -0.29 2.43 -1.28", "O 2.35 0.66 -1.28"]}}, "as_the_other_functionals_relaxed_it": {"rev-vdW-DF2": {"lattice_longer_by_percent": 0.6, "bond_from_its_H_to_O_ang": 0.98}, "vdW-DF2": {"lattice_longer_by_percent": 3.3, "bond_from_its_H_to_O_ang": 0.97}, "RPBE": {"lattice_longer_by_percent": 1.7, "bond_from_its_H_to_O_ang": 0.97}}, "orbital_levels_from_the_vacuum_eV": {"about": "An empty level within 1.2 eV of the vacuum is left out.", "r²SCAN+rVV10": {"free_adsorbate": {"highest_filled": -7.98}}}, "runs_below": "They are those on the slab with its adsorbate, and any that ran out of memory. The references' had like inputs, and are left out with their warnings. The first steps were stopped after six on purpose, which the DFT code can call a failure.", "run_times": ["relaxations with a learned potential, and not DFT (109 atoms): 9 s on one shared H100.", "search for poses with the learned potential PET-MAD-S 1.6.0 and D3 (109 atoms): 765 s on 16 vCPUs (AMD EPYC).", "r²SCAN+rVV10 first steps from several poses in the DFT code, 2 runs (109 atoms): 207 to 825 s each on 8 vCPUs (AMD EPYC).", "r²SCAN+rVV10 forces at displaced structures, for vibrations, in the DFT code (109 atoms): 562 s on 8 vCPUs (AMD EPYC).", "r²SCAN+rVV10 single point (109 atoms): 3,777 s on 16 vCPUs (Intel Xeon).", "r²SCAN+rVV10 single point (109 atoms): 653 s on 8 vCPUs (AMD EPYC).", "run in the DFT code that needed more memory: 406 s on 8 vCPUs (AMD EPYC).", "rev-vdW-DF2 relaxation (109 atoms): 263 s on 8 vCPUs (AMD EPYC).", "rev-vdW-DF2 single point (109 atoms): 164 s on 8 vCPUs (AMD EPYC).", "vdW-DF2 relaxation (109 atoms): 280 s on 8 vCPUs (AMD EPYC).", "vdW-DF2 single point (109 atoms): 91 s on 16 vCPUs (AMD EPYC).", "RPBE relaxation (109 atoms): 277 s on 8 vCPUs (AMD EPYC).", "RPBE single point (109 atoms): 175 s on 8 vCPUs (AMD EPYC)."]}